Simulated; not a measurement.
{"material": "amorphous Si oxynitride with 87% N", "nominal_atomic_percent": {"N": 50.66, "O": 7.57, "Si": 41.78}, "how_its_cells_were_made": "The learned potential PET-MAD-S 1.6 cooled 6 melts of about 101 atoms (starting temperature 3700 to 4200 K) at 82 to 92 K/ps, with its pressure corrected to DFT's, to 45% of their starting temperature, and then to 300 K in a few ps. VASP, in r²SCAN+rVV10 without spin, then relaxed each glass's atoms and volume at 0 K. Springs kept the hot anions from pairing. So fast a quench leaves more disorder than a real glass has, and the composition may really crystallise or unmix.", "cell": "Number 5 of 6. One cell's values scatter about the glass's.", "atoms_in_the_cell": {"N": 50, "O": 7, "Si": 41}, "structure": {"method": "A learned potential's quench, last relaxed in r²SCAN+rVV10 by our DFT code.", "cubic_cell_side_angstrom": 10.334, "positions_angstrom": {"N": [[1.79, 3.6, 6.0], [7.84, 7.78, 2.45], [1.56, 1.1, 6.98], [3.51, 9.63, 6.54], [6.24, 0.93, 0.14], [0.32, 7.99, 2.85], [2.04, 7.31, 7.13], [4.92, 2.72, 3.46], [10.22, 7.9, 5.6], [3.8, 5.08, 7.42], [7.25, 3.61, 1.11], [8.34, 0.42, 8.84], [7.69, 2.21, 3.58], [7.16, 8.36, 5.16], [7.76, 3.04, 9.22], [8.46, 10.06, 6.43], [2.42, 0.63, 4.38], [3.68, 1.3, 1.43], [2.26, 3.29, 8.77], [6.3, 6.27, 8.17], [0.46, 9.26, 8.17], [5.8, 10.26, 7.78], [4.99, 3.23, 9.52], [0.71, 1.22, 9.86], [3.16, 4.12, 1.17], [8.9, 7.82, 7.88], [9.94, 2.61, 7.72], [7.16, 2.41, 6.87], [10.18, 4.03, 10.16], [8.99, 9.92, 3.82], [2.57, 7.76, 4.49], [8.51, 5.88, 9.88], [5.91, 4.57, 5.79], [0.92, 6.45, 0.65], [4.44, 9.27, 0.97], [8.85, 4.56, 5.72], [6.83, 8.4, 9.51], [9.17, 4.5, 2.84], [2.1, 3.11, 3.31], [0.89, 5.59, 4.34], [4.02, 2.14, 6.64], [3.71, 5.11, 4.14], [1.6, 9.51, 1.02], [3.06, 0.03, 9.13], [5.14, 7.49, 3.19], [4.11, 7.83, 8.62], [5.91, 0.68, 5.33], [2.94, 7.09, 1.8], [4.6, 7.11, 5.87], [0.15, 1.31, 2.44]], "O": [[10.3, 1.96, 4.81], [0.44, 6.15, 8.36], [5.26, 6.7, 0.53], [9.34, 9.67, 1.09], [3.03, 5.63, 9.68], [5.97, 0.24, 2.78], [6.48, 4.83, 3.34]], "Si": [[5.21, 0.4, 1.38], [2.13, 4.39, 4.46], [8.38, 2.02, 8.09], [1.45, 0.27, 8.5], [1.39, 7.88, 1.55], [7.8, 7.01, 8.8], [3.98, 6.82, 4.27], [9.15, 8.79, 2.48], [5.53, 7.3, 9.38], [8.89, 8.93, 5.22], [8.42, 4.17, 10.29], [3.04, 3.51, 7.22], [6.85, 10.12, 9.34], [3.02, 6.45, 8.2], [6.73, 7.85, 3.6], [9.64, 4.93, 4.31], [0.62, 2.85, 9.21], [0.61, 2.37, 6.37], [3.49, 2.8, 2.32], [9.17, 1.26, 3.61], [0.3, 0.35, 0.98], [10.23, 5.74, 9.83], [4.52, 7.69, 1.6], [0.92, 7.34, 4.33], [2.91, 0.79, 5.94], [5.6, 1.58, 6.79], [6.11, 1.47, 3.82], [7.43, 3.89, 6.1], [1.37, 1.62, 3.65], [5.26, 5.8, 6.83], [6.39, 2.7, 10.21], [2.45, 5.69, 0.94], [9.12, 9.53, 7.93], [6.75, 9.75, 6.12], [3.13, 8.07, 6.07], [5.22, 4.28, 4.19], [7.66, 3.83, 2.72], [3.05, 10.23, 0.52], [3.53, 3.82, 9.84], [4.12, 9.51, 8.11], [0.33, 7.59, 7.42]]}}, "density": {"method": "The volume that VASP's r²SCAN+rVV10 gave after the learned potential's quench.", "known_error": "It was 4% from the measured density (root mean square) in 45 oxide glasses and dense films.", "g_per_cm3": 2.95}, "thermal_conductivity": {"method": "Calculated by the harmonic theory of Allen and Feldman, in r²SCAN+rVV10 without spin, by our plane-wave PAW DFT code. That relaxed the cell's atoms again at its volume, to 0.003 eV/Å, and found its force constants by perturbation theory, at 500 eV and Γ. They were interpolated to 4×4×4 wavevectors, with the long-ranged forces of the Born charges. A mode's diffusivity sums its couplings to the others by the heat flux, and we gave that sum's delta function a Gaussian's standard deviation of 1.8 meV, which is four spacings of the lower half of the modes. The modes have Bose–Einstein statistics, and the structure is frozen at every temperature. Anharmonicity, the long free paths of sound waves, any electrons' heat and a film's interfaces are left out.", "known_error": "It usually reads low, and it failed its check on films. For about 55 bulk oxide glasses at room temperature, it gave a median 0.8 of the measured value, and 0.65 to 1.1 for eight in ten. About a quarter of those were measured as diffusivities, which we multiplied by our own heat capacities. For 19 oxide and nitride films the median was 0.8 too, but that range was 0.5 to 1.6, and it predicted the changes between one laboratory's films no better than assuming none. In–Zn and In–Ga–Zn oxides read 0.45 to 0.75, and no oxide of Hf or Zr could be checked. Other temperatures are nearly unchecked, and the cold values can be much lower still, as Si₃N₄'s was at 100 K.", "cautions": ["Some of these results are doubtful; see the notes after them."], "at_300_k_w_per_m_k": 1.33, "along_x_y_and_z_at_300_k_w_per_m_k": [1.48, 1.26, 1.24], "by_temperature_w_per_m_k": {"100 K": 0.48, "150 K": 0.782, "200 K": 1.02, "250 K": 1.19, "300 K": 1.33, "400 K": 1.51, "500 K": 1.62, "600 K": 1.69}, "notes_on_the_results": {"cautions": ["In this cell, halving or doubling the Gaussian changes the value at 100 K by 18%."]}}, "dielectric_response": {"method": "Perturbation theory in r²SCAN+rVV10 by our DFT code, on a shifted 2×2×2 mesh, with the ions' part from the harmonic modes at Γ. One soft mode can dominate that part in a cell.", "known_error": "These weren't themselves checked against measurements. In 356 oxide cells both constants were a median 2% above those of a method in VASP, whose static constant erred by about 25% against measured oxides. That one was 1.6 to 1.8 times too high for five of nine films with much La or Zr, and only 0.4 to 0.6 of the four highest measured constants, those of Nb₂O₅, SrTa₂O₆, LaLuO₃ and a bismuth borate.", "electronic_dielectric_constant": 3.91, "static_dielectric_constant": 7.8, "mean_born_charges_e": {"N": -2.39, "O": -2.06, "Si": 3.27}}, "run_times": ["r²SCAN+rVV10 relaxation, perturbation theory with a field and Allen–Feldman sums in our DFT code (98 atoms): 316 s on 16 vCPUs (AMD EPYC)."]}